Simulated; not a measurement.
{"formula": "ZrSi2O6", "space_group": "C2/c", "property": "Bader charges", "method": {"name": "r²SCAN, with Bader's analysis of the density", "program": "our DFT code", "known_error": "In our tests on over 100 crystals, our DFT code's and VASP's mean charges of an element differed by 0.01 e in the median, and by about 0.3 e at most, in perchlorates, where our DFT code's match a calculation with all the electrons."}, "notes": ["Sites are numbered by element in the order of the structure's list, and are given only where an element's atoms differ by 0.05 e or more.", "A Bader charge is not an oxidation state: in a salt it's usually smaller, and in an alloy it also counts how the atoms share the space.", "Our own script averages the atoms' charges, and gives any maximum of the density on a bond between two like atoms of a non-metal or metalloid to those atoms.", "The remaining notes are on the crystal's structure and ground state.", "The gap in r²SCAN is typically 20 to 30% too narrow, by our tests."], "values": {"mean_charges_e": {"Zr": 2.74, "Si": 3.34, "O": -1.57}, "charges_of_unlike_sites_e": {"O1": -1.54, "O2": -1.5, "O3": -1.68}, "mean_basin_volumes_Å3": {"Zr": 10.4, "Si": 2.7, "O": 16.3}}, "structure": {"cell": {"a": 9.901, "b": 9.202, "c": 5.373, "beta": 109.2}, "sites": [["Zr", "4e", 0, 0.1175, 0.25], ["Si", "8f", 0.2011, 0.4208, 0.2432], ["O", "8f", 0.1228, 0.0643, 0.6418], ["O", "8f", 0.1447, 0.2553, 0.2124], ["O", "8f", 0.1442, 0.4998, 0.9595]], "relaxed_in": "r²SCAN", "starting_structure": "a calculated one from the Alexandria database"}, "ground_state": {"method": "r²SCAN", "program": "our DFT code", "energy_above_hull_meV_per_atom": 58, "magnetic_order": "none"}, "run_times": {"this_property": ["Our DFT code, r²SCAN single point with Bader charges (18 atoms, 168 k-points): 9 s on 16 vCPUs (AMD EPYC)."]}}